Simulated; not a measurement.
{"formula": "InAlP2", "space_group": "P-4m2", "property": "a dopant's or impurity's charge states, levels and formation energy", "of": {"defect": "Pd on Al's site"}, "series": ["Guests on Al's site in InAlP2 (P-4m2)", "Pd on Al's site in different crystals"], "results": {"r²SCAN": {"method": {"name": "r²SCAN supercell at one k-point, searched from several starting structures in PBEsol, corrected for its size, and set against HSE06's band edges, with the energies of the states that are stable or nearly so from a larger supercell of 96 atoms", "program": "VASP 6.6.1 for the supercells and the alignment of the band edges, and our DFT code for the host's permittivities, gap in HSE06 and competing phases, with our own scripts for the search, the relaxations and the size correction", "known_error": "As it's run here, against 33 measured levels of 4d and 5d metals on a site (21 in Si or Ge), this method was 0.18 eV off on average, or 14% of the gap (35% at worst), and mostly too high, where guessing mid-gap is 26% off. Any that it didn't find in the gap (5) count as at its edge. That passed our mark. The tests of the method as it's run here weren't blind: the calculation, and our rules for which values count, were refined after results on those cases had been seen, though nothing was fitted to them. Formation energies were checked only for 8 interstitial 3d metals in Si, and were 0.43 eV (16%) from measured ones on average, and mostly too low.", "formation_energies": "They are VASP's, all shifted by under 0.01 eV, which is our DFT code's difference from it on single points at a charge of −1, each with its own elements. That is because VASP's PAW files here are lighter."}, "values": {"host_band_gap_in_HSE06_eV": 2.27, "stable_charges": [1, 0, -1, -2], "transition_levels": [{"charges": "+1/0", "above_valence_band_eV": 0.42, "below_conduction_band_eV": 1.85}, {"charges": "0/-1", "above_valence_band_eV": 0.9, "below_conduction_band_eV": 1.37}, {"charges": "-1/-2", "above_valence_band_eV": 1.65, "below_conduction_band_eV": 0.61}], "formation_energy_with_fermi_level_at_valence_band_top_eV": {"+3": 2.26, "+2": 1.81, "+1": 1.75, "0": 2.16, "-1": 3.06, "-2": 4.71, "-3": 7.01}, "formation_energy_with_fermi_level_in_mid_gap_eV": 1.93, "growth_for_these_energies": {"favours_the_defect": "most", "chemical_potentials_from_elements_at_0_K_eV": {"Pd": -0.79, "Al": -1.14}, "in_equilibrium_with": ["the phases into which the crystal would decompose, in its place", "solid InP from the Materials Project", "solid PdP₂ from the Materials Project", "solid Pd₂In₃ from the Materials Project", "solid AlP from the Materials Project"]}, "unpaired_electrons": {"+1": null, "0": null, "-1": null, "-2": 1}, "capture_of_a_carrier": {"charge_before": 0, "captures": "electron", "zero_phonon_line_eV": 1.37, "relaxation_energy_eV": 0.19, "mean_phonon_energy_meV": 34, "huang_rhys_factor": 5.6, "classical_barrier_to_nonradiative_capture_eV": 1.85, "emission_peak_if_radiative_eV": 1.18, "emission_width_at_300_K_eV": 0.25}}, "bader_charges": {"method": "Bader's partition of r²SCAN's density in our DFT code, on VASP's structures and spins, in units of e. They are usually much smaller than formal charges.", "by_the_cell's_charge": {"+1": {"guest": 0.04, "atom_that_it_replaces": 2.2, "nearest_neighbours": [{"element": "P", "count": 4, "mean_charge": -0.96, "in_the_perfect_crystal": -1.58}]}, "0": {"guest": 0.03, "atom_that_it_replaces": 2.2, "nearest_neighbours": [{"element": "P", "count": 4, "mean_charge": -1.04, "in_the_perfect_crystal": -1.58}]}, "−1": {"guest": -0.03, "atom_that_it_replaces": 2.2, "nearest_neighbours": [{"element": "P", "count": 4, "mean_charge": -1.12, "in_the_perfect_crystal": -1.58}]}, "−2": {"guest": -0.09, "atom_that_it_replaces": 2.2, "nearest_neighbours": [{"element": "P", "count": 4, "mean_charge": -1.19, "in_the_perfect_crystal": -1.58}]}}}, "second_code": {"method": "Our DFT code repeated the stable states in r²SCAN as single points on VASP's structures and spins, with its own PAW files and its own energies of the elements. It then searched each for a lower electronic state, with the spin free and the atoms held. The structures, the band edges, any change in a larger supercell and any hydrogen-like estimate are taken from the first calculation, so those aren't checked.", "levels_above_valence_band": {"(+1/0)": {"VASP_eV": 0.42, "dft_eV": 0.42, "difference_as_percent_of_the_gap": 0.0}, "(0/−1)": {"VASP_eV": 0.9, "dft_eV": 0.89, "difference_as_percent_of_the_gap": -0.3}, "(−1/−2)": {"VASP_eV": 1.65, "dft_eV": 1.64, "difference_as_percent_of_the_gap": -0.5}}, "formation_energy_from_the_elements_in_mid_gap": {"VASP_eV": 2.28, "dft_eV": 2.28, "difference_as_percent": 0.1}, "search_by_charge": {"+1": "It found no state more than 0.05 eV lower.", "0": "It found no state more than 0.05 eV lower.", "−1": "It found no state more than 0.05 eV lower.", "−2": "It found no state more than 0.05 eV lower."}}, "g0w0": {"method": "Our DFT code ran G₀W₀ from r²SCAN, without spin–orbit coupling, on the host's own cell, with a k-mesh of 4×4×3, and on the defect's closed shells, with the supercell's 48 sites and one k-point. A closed shell's quasiparticle gives the level with the atoms held, and our own code corrects that for the cell's size, taking its charge as a point. VASP's energy of the relaxation that follows is added where an electron leaves, and subtracted where one arrives. A level that takes several electrons at once is the mean of its steps. These levels weren't converged in the cell's size or checked against measurements, and a d or f level can depend strongly on the functional from which G₀W₀ starts.", "host's_gap_eV": 2.49, "levels": {"(+1/0)": {"r²SCAN's_level_as_percent_of_HSE06's_gap": 18, "G₀W₀'s_level_above_its_valence_band_eV": 0.41, "as_percent_of_its_gap": 16, "steps": [{"from_charge": 1, "to_charge": 0, "G₀W₀'s_level_with_the_atoms_held_eV": 0.47, "r²SCAN's_relaxation_energy_eV": 0.13, "change_in_a_larger_supercell_eV": 0.07}]}, "(0/−1)": {"r²SCAN's_level_as_percent_of_HSE06's_gap": 39, "doubt": "Our DFT code warned of this quasiparticle, or it mixes several of r²SCAN's orbitals.", "G₀W₀'s_level_above_its_valence_band_eV": 0.99, "as_percent_of_its_gap": 40, "steps": [{"from_charge": -1, "to_charge": 0, "G₀W₀'s_level_with_the_atoms_held_eV": 0.85, "r²SCAN's_relaxation_energy_eV": 0.2, "change_in_a_larger_supercell_eV": -0.07}]}, "(−1/−2)": {"r²SCAN's_level_as_percent_of_HSE06's_gap": 73, "G₀W₀'s_level_above_its_valence_band_eV": 1.7, "as_percent_of_its_gap": 68, "steps": [{"from_charge": -1, "to_charge": -2, "G₀W₀'s_level_with_the_atoms_held_eV": 1.86, "r²SCAN's_relaxation_energy_eV": 0.17, "change_in_a_larger_supercell_eV": 0.01}]}}}}, "HSE06": {"method": {"name": "HSE06 supercell at one k-point, with the atoms relaxed from where r²SCAN left them after a search in PBEsol, and corrected for its size, with r²SCAN's changes of energy in a larger supercell of 96 atoms", "program": "Our DFT code, after the semilocal runs in VASP 6.6.1, with our own scripts for the search, the relaxations and the size correction", "known_error": "As it's run here, against 33 measured levels of 4d and 5d metals on a site (21 in Si or Ge), this method was 0.12 eV off on average, or 10% of the gap (32% at worst), and mostly too high, where guessing mid-gap is 26% off. Any that it didn't find in the gap (6) count as at its edge. That passed our mark. The tests of the method as it's run here weren't blind: the calculation, and our rules for which values count, were refined after results on those cases had been seen, though nothing was fitted to them."}, "values": {"host_band_gap_eV": 2.27, "stable_charges": [1, 0, -1, -2], "transition_levels": [{"charges": "+1/0", "above_valence_band_eV": 0.27, "below_conduction_band_eV": 2.0}, {"charges": "0/-1", "above_valence_band_eV": 0.76, "below_conduction_band_eV": 1.51}, {"charges": "-1/-2", "above_valence_band_eV": 1.58, "below_conduction_band_eV": 0.68}], "capture_of_a_carrier": {"charge_before": 0, "captures": "electron", "zero_phonon_line_eV": 1.51, "relaxation_energy_eV": 0.18, "mean_phonon_energy_meV": 34, "huang_rhys_factor": 5.3, "classical_barrier_to_nonradiative_capture_eV": 2.39, "emission_peak_if_radiative_eV": 1.32, "emission_width_at_300_K_eV": 0.25}}}, "DD-RSH-CAM": {"method": {"name": "DD-RSH-CAM supercell at one k-point, with the atoms relaxed from where r²SCAN left them after a search in PBEsol, and corrected for its size, with r²SCAN's changes of energy in a larger supercell of 96 atoms", "program": "Our DFT code, after the semilocal runs in VASP 6.6.1, with our own scripts for the search, the relaxations and the size correction", "known_error": "As it's run here, against 31 measured levels of 4d and 5d metals on a site (21 in Si or Ge), this method was 0.17 eV off on average, or 13% of the gap (32% at worst), and mostly too high, where guessing mid-gap is 25% off. Any that it didn't find in the gap (6) count as at its edge. That passed our mark. It gave no value for 2 more. The tests of the method as it's run here weren't blind: the calculation, and our rules for which values count, were refined after results on those cases had been seen, though nothing was fitted to them."}, "values": {"host_band_gap_eV": 2.38, "stable_charges": [1, 0, -1, -2], "transition_levels": [{"charges": "+1/0", "above_valence_band_eV": 0.32, "below_conduction_band_eV": 2.05}, {"charges": "0/-1", "above_valence_band_eV": 0.82, "below_conduction_band_eV": 1.55}, {"charges": "-1/-2", "above_valence_band_eV": 1.6, "below_conduction_band_eV": 0.77}], "capture_of_a_carrier": {"charge_before": 0, "captures": "electron", "zero_phonon_line_eV": 1.55, "relaxation_energy_eV": 0.18, "mean_phonon_energy_meV": 36, "huang_rhys_factor": null, "classical_barrier_to_nonradiative_capture_eV": 2.59, "emission_peak_if_radiative_eV": 1.37, "emission_width_at_300_K_eV": 0.24}}}}, "agreement": "The functionals r²SCAN, HSE06 and DD-RSH-CAM agree that this defect can turn positive (a donor level) or negative (an acceptor level), and that it is stable at a charge of +1, 0, −1 and −2. A level counts here however deep it is, and needn't dope the crystal. Of the levels that can be compared, (+1/0) differs most: r²SCAN, HSE06 and DD-RSH-CAM put it 19%, 12% and 13% of the way up their gaps, and differ by 7% of the gap. These results aren't independent: the hybrids start from r²SCAN's structures and spins, or from each other's, and try no other charge, and r²SCAN takes HSE06's band edges.", "formation_energy_from_the_elements_in_mid_gap": {"about": "The guest comes from its element at 0 K, and any atom that it replaces returns to its own, so no compound limits their chemical potentials. The Fermi level is in the middle of HSE06's gap, and each method has its own lowest charge there. The elements have r²SCAN's structures and magnetic orders in each method, but for weak moments and moves worth under 0.05 eV, and any change that r²SCAN found in a larger supercell is added in each. Unless it's noted otherwise, the r²SCAN and rev-vdW-DF2 values are VASP's, shifted by our DFT code's difference from it on single points in r²SCAN. The HSE06 value comes from the same code and supercells as its levels, with no dispersion forces. The rev-vdW-DF2 value comes from single points in VASP on r²SCAN's structures and spins, at each charge within 0.5 eV of the lowest in r²SCAN. HSE06's and rev-vdW-DF2's formation energies haven't been checked against measurements. HSE06's value rests on elemental Pd, and a hybrid is poorly suited to a metal with partly filled d bands.", "r²SCAN": {"program": "VASP, shifted towards our DFT code", "charge": -1, "energy_eV": 2.28}, "HSE06": {"program": "our DFT code", "charge": -1, "energy_eV": 2.08, "by_charge_with_fermi_level_at_valence_band_top_eV": {"+1": 2.19, "0": 2.46, "−1": 3.21, "−2": 4.8}}, "rev-vdW-DF2": {"program": "VASP, shifted towards our DFT code", "charge": -1, "energy_eV": 2.08}, "agreement": {"on_the_sign": "they agree", "spread_eV": 0.2, "spread_as_percent_of_the_mean_size": 9}}, "explaining_quantities": {"about": "These are for the first supercell, and the charges that came out stable, except those whose energy is only an estimate. Each functional relaxes from the last one's structure, and stops once it's predicted to gain under 8 meV more (16 in r²SCAN, after its first step), so distances may be a few hundredths of an Å off its own minimum, or still the last one's. One k-point can split bonds that should be equal, by as much as 6% for a soft centre in a narrow gap, and so a splitting of that size doesn't show a real distortion. A guest's move off its site may be false too. Orbitals are Kohn–Sham ones at the supercell's one k-point, which misses the band edges, and count from that functional's own valence-band top with no correction for the cell's charge, so they aren't transition levels. The nearest atoms needn't all be bonded.", "host_band_edges_on_r²SCAN's_structure_with_the_mean_potentials_aligned": {"r²SCAN": {"valence_band_top_eV": 0.0, "conduction_band_bottom_eV": 1.92}, "HSE06": {"valence_band_top_eV": -0.27, "conduction_band_bottom_eV": 2.0}}, "host_static_permittivity_in_r²SCAN_principal_values": [10.9, 10.9, 11.0], "r²SCAN": {"moments_and_shares": "within VASP's atomic spheres", "nearest_atoms_of_the_replaced_atom_Å": {"P": [2.39, 2.39, 2.39, 2.39]}, "by_charge": {"+1": {"is_settled": false, "nearest_atoms_Å": {"P": [2.32, 2.33, 2.39, 2.39]}, "guest_off_its_site_Å": 0.24, "largest_move_of_a_host_atom_Å": 0.21, "the_cell's_moment_μB": 0, "highest_filled_orbital": {"eV": -0.07, "percent_on_the_guest": 25}, "lowest_empty_orbital": {"eV": 0.26, "percent_on_the_guest": 34}}, "0": {"is_settled": false, "nearest_atoms_Å": {"P": [2.33, 2.34, 2.41, 2.41]}, "guest_off_its_site_Å": 0.22, "largest_move_of_a_host_atom_Å": 0.19, "the_cell's_moment_μB": 1, "moment_on_the_guest_μB": 0.27, "highest_filled_orbital": {"eV": 0.18, "percent_on_the_guest": 33}, "lowest_empty_orbital": {"eV": 0.61, "percent_on_the_guest": 43}}, "-1": {"is_settled": false, "nearest_atoms_Å": {"P": [2.37, 2.38, 2.38, 2.38]}, "guest_off_its_site_Å": 0.01, "largest_move_of_a_host_atom_Å": 0.2, "the_cell's_moment_μB": 0, "highest_filled_orbital": {"eV": 0.49, "percent_on_the_guest": 42}, "lowest_empty_orbital": {"eV": 1.01, "percent_on_the_guest": 47}}, "-2": {"nearest_atoms_Å": {"P": [2.38, 2.38, 2.38, 2.39]}, "guest_off_its_site_Å": 0.01, "largest_move_of_a_host_atom_Å": 0.12, "the_cell's_moment_μB": 1, "moment_on_the_guest_μB": 0.37, "highest_filled_orbital": {"eV": 0.94, "percent_on_the_guest": 47}, "lowest_empty_orbital": {"eV": 1.39, "percent_on_the_guest": 54}}}}, "HSE06": {"moments_and_shares": "Hirshfeld's and Voronoi's, in our DFT code", "nearest_atoms_of_the_replaced_atom_Å": {"P": [2.39, 2.39, 2.39, 2.39]}, "by_charge": {"+1": {"nearest_atoms_Å": {"P": [2.32, 2.33, 2.38, 2.39]}, "guest_off_its_site_Å": 0.27, "largest_move_of_a_host_atom_Å": 0.23, "the_cell's_moment_μB": 0, "highest_filled_orbital": {"eV": -0.18, "percent_on_the_guest": 10}, "lowest_empty_orbital": {"eV": 0.6, "percent_on_the_guest": 21}}, "0": {"nearest_atoms_Å": {"P": [2.33, 2.34, 2.41, 2.42]}, "guest_off_its_site_Å": 0.25, "largest_move_of_a_host_atom_Å": 0.22, "the_cell's_moment_μB": 1, "moment_on_the_guest_μB": 0.28, "highest_filled_orbital": {"eV": 0.08, "percent_on_the_guest": 15}, "lowest_empty_orbital": {"eV": 0.98, "percent_on_the_guest": 26}}, "-1": {"nearest_atoms_Å": {"P": [2.38, 2.38, 2.38, 2.38]}, "guest_off_its_site_Å": 0.01, "largest_move_of_a_host_atom_Å": 0.21, "the_cell's_moment_μB": 0, "highest_filled_orbital": {"eV": 0.35, "percent_on_the_guest": 20}, "lowest_empty_orbital": {"eV": 1.47, "percent_on_the_guest": 30}}, "-2": {"nearest_atoms_Å": {"P": [2.39, 2.39, 2.39, 2.39]}, "guest_off_its_site_Å": 0.01, "largest_move_of_a_host_atom_Å": 0.12, "the_cell's_moment_μB": 1, "moment_on_the_guest_μB": 0.45, "highest_filled_orbital": {"eV": 0.83, "percent_on_the_guest": 26}, "lowest_empty_orbital": {"eV": 1.96, "percent_on_the_guest": 37}}}}, "DD-RSH-CAM": {"moments_and_shares": "Hirshfeld's and Voronoi's, in our DFT code", "nearest_atoms_of_the_replaced_atom_Å": {"P": [2.39, 2.39, 2.39, 2.39]}, "by_charge": {"+1": {"nearest_atoms_Å": {"P": [2.32, 2.32, 2.38, 2.39]}, "guest_off_its_site_Å": 0.27, "largest_move_of_a_host_atom_Å": 0.24, "the_cell's_moment_μB": 0, "highest_filled_orbital": {"eV": -0.21, "percent_on_the_guest": 8}, "lowest_empty_orbital": {"eV": 0.77, "percent_on_the_guest": 19}}, "0": {"nearest_atoms_Å": {"P": [2.33, 2.34, 2.41, 2.41]}, "guest_off_its_site_Å": 0.26, "largest_move_of_a_host_atom_Å": 0.23, "the_cell's_moment_μB": 1, "moment_on_the_guest_μB": 0.3, "highest_filled_orbital": {"eV": 0.03, "percent_on_the_guest": 12}, "lowest_empty_orbital": {"eV": 1.18, "percent_on_the_guest": 26}}, "-1": {"nearest_atoms_Å": {"P": [2.38, 2.38, 2.38, 2.38]}, "guest_off_its_site_Å": 0.01, "largest_move_of_a_host_atom_Å": 0.22, "the_cell's_moment_μB": 0, "highest_filled_orbital": {"eV": 0.29, "percent_on_the_guest": 17}, "lowest_empty_orbital": {"eV": 1.68, "percent_on_the_guest": 29}}, "-2": {"nearest_atoms_Å": {"P": [2.4, 2.4, 2.4, 2.4]}, "guest_off_its_site_Å": 0.01, "largest_move_of_a_host_atom_Å": 0.12, "the_cell's_moment_μB": 1, "moment_on_the_guest_μB": 0.51, "highest_filled_orbital": {"eV": 0.7, "percent_on_the_guest": 22}, "lowest_empty_orbital": {"eV": 2.33, "percent_on_the_guest": 38}}}}}, "structure": {"host": {"relaxed_in": "r²SCAN", "relaxed_by": "our DFT code", "cell": {"a": 4.016, "c": 5.694}, "sites": [["In", "1a", 0, 0, 0], ["Al", "1c", 0.5, 0.5, 0.5], ["P", "2g", 0, 0.5, 0.2724]], "starting_structure": "a calculated one, made by putting other elements into a structure from the Materials Project or the Crystallography Open Database and relaxing it with the learned potential PET-OMat"}, "defect_in_r²SCAN": {"supercell_vectors_Å": [[-4.016, -8.033, -5.694], [4.016, -8.033, 5.694], [-8.033, 4.016, 5.694]], "the_16_nearest_atoms_from_the_guest_by_charge_Å": {"+1, not settled": [["P", 2.14, 0.02, -0.9], ["P", -2.14, 0.01, -0.93], ["P", -0.01, 1.93, 1.41], ["P", -0.01, -1.93, 1.41], ["In", 2.01, -1.98, -2.53], ["In", 2.03, 2.01, -2.55], ["In", -2.01, -1.99, -2.59], ["In", -2.01, 2.0, -2.59], ["Al", -0.02, 4.03, 0.17], ["Al", 0.02, -4.03, 0.17], ["In", 2.01, 1.97, 3.01], ["In", 2.01, -1.98, 3.0], ["In", -2.01, 1.96, 3.03], ["In", -2.01, -1.99, 3.02], ["Al", -4.16, 0.01, 0.28], ["Al", 4.18, -0.01, 0.27]], "0, not settled": [["P", 2.14, 0.01, -0.93], ["P", -2.14, 0.01, -0.95], ["P", 0.0, -1.98, 1.38], ["P", -0.01, 1.98, 1.38], ["In", 2.02, -1.98, -2.53], ["In", -2.02, -1.97, -2.57], ["In", 2.03, 2.0, -2.54], ["In", -2.01, 1.99, -2.57], ["Al", 0.02, -4.05, 0.18], ["Al", -0.03, 4.05, 0.19], ["In", 1.98, 1.98, 2.98], ["In", 1.99, -1.99, 2.97], ["In", -1.99, 1.98, 3.0], ["In", -1.98, -2.0, 2.99], ["Al", -4.15, 0.01, 0.26], ["Al", 4.17, -0.01, 0.24]], "-1, not settled": [["P", 2.09, 0.01, -1.12], ["P", -2.09, 0.02, -1.13], ["P", 0.0, -2.09, 1.13], ["P", -0.02, 2.09, 1.13], ["In", 1.95, 2.0, 2.73], ["In", 2.02, -1.96, -2.71], ["In", -2.01, -1.95, -2.74], ["In", 2.03, 1.97, -2.72], ["In", 1.97, -2.02, 2.73], ["In", -1.95, -2.02, 2.75], ["In", -2.0, 1.97, -2.75], ["In", -1.97, 2.0, 2.75], ["Al", -4.12, 0.01, 0.03], ["Al", 0.02, -4.12, -0.01], ["Al", -0.03, 4.13, 0.0], ["Al", 4.14, -0.01, 0.0]], "-2": [["P", 2.06, 0.0, -1.18], ["P", -2.07, 0.02, -1.19], ["P", 0.0, -2.05, 1.21], ["P", -0.01, 2.06, 1.21], ["In", -2.04, -1.94, -2.75], ["In", 2.03, -1.95, -2.75], ["In", 2.03, 1.96, -2.75], ["In", -2.03, 1.96, -2.77], ["In", -1.95, -2.02, 2.79], ["In", 1.94, 2.04, 2.78], ["In", 1.95, -2.03, 2.78], ["In", -1.96, 2.03, 2.78], ["Al", 0.01, -4.05, 0.03], ["Al", -0.03, 4.06, 0.04], ["Al", -4.07, 0.01, -0.01], ["Al", 4.07, 0.0, -0.02]]}}}, "notes": {"on all the methods": ["Charges from +3 to −3 were calculated, in a supercell of 48 atoms whose images lie 10.6 Å apart. There, at one mean-value k-point, away from Γ, VASP relaxed 51 defect structures with PBEsol, and then, with r²SCAN, the best at each charge that the defect held. A relaxation stops, often at its first step in the second functional, once it is predicted to gain under 4 meV more in the first or 8 meV in the second (16 after its first step), and that gain is counted. One that runs out of steps may have up to 50 meV left. The size correction (after Kumagai and Oba) uses a static permittivity of 10.9 to 11.0 by axis. Of the structures in PBEsol, 24 began from random distortions, at charges of +2, +1, 0, −1, −2 and −3. Where PBEsol left other forms near the best there, the lowest few were relaxed in r²SCAN too. That stage found no clearly lower state that is counted.", "Only the nearest neighbours are listed, so longer bonds may be left out.", "Every value leaves out spin–orbit coupling, which in r²SCAN narrows the host's gap by 0.05 eV (3%).", "The host was relaxed with its symmetry kept. On a coarser k-mesh that both codes took, VASP's gap with the supercell's PAW files differs from our DFT code's in HSE06 by +0.003 eV (+0.1%), and in DD-RSH-CAM by +0.011 eV (+0.5%).", "DD-RSH-CAM's share of exact exchange comes from the electronic permittivity in r²SCAN, and wasn't made self-consistent. Fitted to the screening in the random-phase approximation on r²SCAN's bands, its inverse range is 1.22 Å⁻¹.", "The search can still miss a lower structure. In 91 settled defects of a random sample, twelve further random starting structures at each charge that they held lowered the least energy at some Fermi level by over 0.1 eV in 11, in r²SCAN's first supercell. The median of those falls was 0.4 eV (17% of the gap), and the largest 1.9 eV. Counting unstable charges too, 27 of 424 states fell by over 0.1 eV. This record's values include no such further random structures.", "To scale any error here, 0.1 eV is 4.4% of this crystal's gap in HSE06. The tests and other runs of ours that the methods' notes cite mostly used earlier builds of the programs."], "on r²SCAN": ["Aligned by the mean electrostatic potential, HSE06's valence-band top lies 0.27 eV below r²SCAN's, and its conduction-band bottom 0.08 eV above r²SCAN's, whose gap is 1.92 eV with the supercell's settings. Unless it is said below, a deep level stays put while those edges move, so its depth changes by that edge's shift.", "With r²SCAN, VASP also relaxed the states that are stable or nearly so in a larger supercell, of 96 atoms whose images lie 13.9 Å apart, and corrected them likewise. That changed their energies by −0.24 eV at +2, −0.20 eV at +1, −0.13 eV at 0, −0.20 eV at −1, −0.19 eV at −2 and −0.22 eV at −3. The results include those changes, while the structures and the relaxation that follows a capture are the first cell's. Any other charge takes the change of the nearest one that was repeated. Counting from the valence-band top, the first cell alone gave (+1/0) at 0.34 eV; (0/−1) at 0.96 eV; (−1/−2) at 1.65 eV. A still larger cell might move the formation energy by up to as much again, either way.", "At a charge of −1, it has 4 P at 2.38 Å, where Al had 4 P at 2.39 Å. At a charge of −2, with one unpaired electron and 56% of the atoms' spin on one Pd, it has 4 P at 2.38 Å, where Al had 4 P at 2.39 Å. At a charge of 0, with one unpaired electron and 41% of the atoms' spin on one Pd, it has 4 P at 2.33 to 2.41 Å, where Al had 4 P at 2.39 Å. At a charge of +1, it has 4 P at 2.32 to 2.39 Å, where Al had 4 P at 2.39 Å.", "These energies put the crystal 14 meV per atom above its competing phases of other formulas, which is within the functional's error, so it is taken as level with them, which narrows the chemical potentials' range or fixes them.", "At a charge of 0 the defect can capture an electron from the conduction-band bottom, which frees 1.37 eV. The atoms then move, by 2.9 amu^½ Å in mass-weighted distance, and give 0.19 eV to phonons, so the emission peaks at 1.18 eV. Of that relaxation, 0.05 eV is the correction for the cell's size, mostly for the ions' polarisation beyond it. The motion and its forces are only those within the cell. By the forces that set off that motion, the phonons' mean energy is 34 meV, and so the Huang–Rhys factor is 5.6. That makes the band 0.19 eV wide at half its height in the cold, and 0.25 eV at 300 K. The two states' parabolas cross 1.9 eV up, which is the classical barrier to capture without light. Any error in HSE06's gap passes into these energies. Stiff modes rule the phonons' mean energy, so the Huang–Rhys factor is a lower bound. This isn't the light of a transition within Pd's own d or f shells, which wasn't calculated. In our tests of an earlier version of this method in GaN, emission peaks were 0.15 to 0.9 eV too low, or 4 to 26% of its gap.", "Where Pd has a partly filled d or f shell, its levels are less sure, since r²SCAN misplaces such a shell. The spin isn't settled, since in the first supercell, with two unpaired electrons the charge of +1 lies only about 0.05 eV higher than with none; and with three unpaired electrons the charge of 0 lies only about 0.13 eV higher than with one; and with two unpaired electrons the charge of −1 lies only about 0.04 eV higher than with none.", "The chemical potentials rest on energies at 0 K in r²SCAN, by our DFT code, of the elements, the host and any competing phases, each relaxed within its symmetry and searched for lower magnetic states in small cells. Those phases were picked from lists of known and predicted crystals by earlier calculations and learned potentials' estimates, so one may have been missed. Unmeasured cells that seem to be only the host with a little of the guest weren't counted."], "on HSE06": ["Our DFT code then relaxed the perfect cell and ten of the defect's structures in HSE06, on the same lattice. The perfect cell's atoms hardly moved. The valence-band top and the gap of 2.27 eV are HSE06's by our DFT code for the crystal's own cell, whose atoms were relaxed likewise, but on a k-mesh and with its symmetry kept. That hardly changed the gap.", "At each structure's end our DFT code searched for a lower electronic state, with the net spin free. The atoms were held in that search, so it can miss a state that is lower only once they have moved. For the states that count it found none more than 0.03 eV lower.", "With r²SCAN, VASP also relaxed the states that are stable or nearly so in a larger supercell, of 96 atoms whose images lie 13.9 Å apart, and corrected them likewise. That changed their energies by −0.24 eV at +2, −0.20 eV at +1, −0.13 eV at 0, −0.20 eV at −1, −0.19 eV at −2 and −0.22 eV at −3. HSE06 wasn't run in that cell, and its energies at those charges are given the same changes. Any other charge takes the change of the nearest one that was repeated.", "As the Fermi level rises through the gap, the defect's charge goes from +1 to 0, then −1, then −2. (+1/0) lies 0.27 eV above the valence-band top and 2.00 eV below the conduction-band bottom. (0/−1) lies 0.76 eV above the valence-band top and 1.51 eV below the conduction-band bottom. (−1/−2) lies 1.58 eV above the valence-band top and 0.68 eV below the conduction-band bottom.", "Counting from the valence-band top, the study from r²SCAN's energies, in the same gap, has (+1/0) at 0.42 eV; (0/−1) at 0.89 eV; (−1/−2) at 1.65 eV.", "At a charge of −1, it has 4 P at 2.38 Å, where Al had 4 P at 2.39 Å. At a charge of 0, with one unpaired electron and 62% of the atoms' spin on one Pd and two P, it has 4 P at 2.33 to 2.42 Å, where Al had 4 P at 2.39 Å. At a charge of −2, with one unpaired electron and 44% of the atoms' spin on one Pd, it has 4 P at 2.39 Å, where Al had 4 P at 2.39 Å. At a charge of +1, it has 4 P at 2.32 to 2.39 Å, where Al had 4 P at 2.39 Å, and lies 0.3 Å off the site.", "The defect's own relaxation in HSE06 gained 0.01 eV at +3, 0.01 eV at +2, 0.01 eV at +1, 0.01 eV at 0, 0.01 eV at −1, 0.01 eV at −2 and 0.01 eV at −3.", "At a charge of 0 the defect can capture an electron from the conduction-band bottom, which frees 1.51 eV. The atoms then move, by 3.1 amu^½ Å in mass-weighted distance, and give 0.18 eV to phonons, so the emission peaks at 1.32 eV. Of that relaxation, 0.05 eV is the correction for the cell's size, mostly for the ions' polarisation beyond it. The motion and its forces are only those within the cell. By the forces that set off that motion, the phonons' mean energy is 34 meV, and so the Huang–Rhys factor is 5.3. That makes the band 0.19 eV wide at half its height in the cold, and 0.25 eV at 300 K. The two states' parabolas cross 2.4 eV up, which is the classical barrier to capture without light. Any error in HSE06's gap passes into these energies. Stiff modes rule the phonons' mean energy, so the Huang–Rhys factor is a lower bound. This isn't the light of a transition within Pd's own d or f shells, which wasn't calculated. This hybrid's light, as it's calculated here, wasn't checked against measurement.", "Where Pd has a partly filled d or f shell, its levels are less sure, since its starting structures and spins come from semilocal functionals, and a hybrid too can misplace such a shell."], "on DD-RSH-CAM": ["Our DFT code then relaxed the perfect cell and ten of the defect's structures in DD-RSH-CAM, on the same lattice. The perfect cell's atoms moved by up to 0.01 Å, which gained 0.00 eV, and the defect's structures were given the same moves beforehand. The valence-band top and the gap of 2.38 eV are DD-RSH-CAM's by our DFT code for the crystal's own cell, whose atoms were relaxed likewise, but on a k-mesh and with its symmetry kept. That hardly changed the gap. DD-RSH-CAM's share of exact exchange falls from 100% at short range to 12% at long range, which is the inverse of the crystal's electronic permittivity, and is half way between at 0.4 Å.", "At each structure's end our DFT code searched for a lower electronic state, with the net spin free. The atoms were held in that search, so it can miss a state that is lower only once they have moved. For the states that count it found none more than 0.03 eV lower.", "With r²SCAN, VASP also relaxed the states that are stable or nearly so in a larger supercell, of 96 atoms whose images lie 13.9 Å apart, and corrected them likewise. That changed their energies by −0.24 eV at +2, −0.20 eV at +1, −0.13 eV at 0, −0.20 eV at −1, −0.19 eV at −2 and −0.22 eV at −3. DD-RSH-CAM wasn't run in that cell, and its energies at those charges are given the same changes. Any other charge takes the change of the nearest one that was repeated.", "As the Fermi level rises through the gap, the defect's charge goes from +1 to 0, then −1, then −2. (+1/0) lies 0.32 eV above the valence-band top and 2.05 eV below the conduction-band bottom. (0/−1) lies 0.82 eV above the valence-band top and 1.55 eV below the conduction-band bottom. (−1/−2) lies 1.60 eV above the valence-band top and 0.77 eV below the conduction-band bottom.", "Counting from the valence-band top, the study from r²SCAN's energies, in HSE06's gap of 2.3 eV, has (+1/0) at 0.42 eV; (0/−1) at 0.89 eV; (−1/−2) at 1.65 eV. That puts (+1/0) 1.85 eV, (0/−1) 1.37 eV and (−1/−2) 0.62 eV below HSE06's conduction-band bottom.", "At a charge of −1, it has 4 P at 2.38 Å, where Al had 4 P at 2.39 Å. At a charge of 0, with one unpaired electron and 63% of the atoms' spin on one Pd and two P, it has 4 P at 2.33 to 2.41 Å, where Al had 4 P at 2.39 Å, and lies 0.3 Å off the site. At a charge of −2, with one unpaired electron and 51% of the atoms' spin on one Pd, it has 4 P at 2.40 Å, where Al had 4 P at 2.39 Å. At a charge of +1, it has 4 P at 2.32 to 2.39 Å, where Al had 4 P at 2.39 Å, and lies 0.3 Å off the site.", "The defect's own relaxation in DD-RSH-CAM gained 0.01 eV at +3, 0.01 eV at +2, 0.01 eV at +1, 0.01 eV at 0, 0.01 eV at −1, 0.02 eV at −2 and 0.01 eV at −3.", "At a charge of 0 the defect can capture an electron from the conduction-band bottom, which frees 1.55 eV. The atoms then move, by 3.3 amu^½ Å in mass-weighted distance, and give 0.18 eV to phonons, so the emission peaks at 1.37 eV. Of that relaxation, 0.05 eV is the correction for the cell's size, mostly for the ions' polarisation beyond it. The motion and its forces are only those within the cell. By the forces that set off that motion, the phonons' mean energy is 36 meV. That makes the band 0.19 eV wide at half its height in the cold, and 0.24 eV at 300 K. The two states' parabolas cross 2.6 eV up, which is the classical barrier to capture without light. Any error in DD-RSH-CAM's gap passes into these energies. Stiff modes rule the phonons' mean energy, and far softer ones the atoms' motion, so that Huang–Rhys factor can't be trusted. This isn't the light of a transition within Pd's own d or f shells, which wasn't calculated. This hybrid's light, as it's calculated here, wasn't checked against measurement.", "Where Pd has a partly filled d or f shell, its levels are less sure, since its starting structures and spins come from semilocal functionals, and a hybrid too can misplace such a shell."]}, "run_times": ["HSE06 single point, with a search for lower states, in our DFT code, 2 runs (48 atoms): 249 to 267 s each on 8 vCPUs (Intel Xeon).", "HSE06 relaxation, with a search for lower states, in our DFT code, 11 runs (48 atoms): 139 to 1,075 s each on 8 vCPUs (AMD EPYC, Intel Xeon).", "HSE06 band edges of the host in our DFT code, 2 runs (4 atoms): 5 to 6 s each on 16 vCPUs (AMD EPYC).", "HSE06 relaxation of the host's own cell in our DFT code (4 atoms): 10 s on 8 vCPUs (Intel Xeon).", "DD-RSH-CAM single point, with a search for lower states, in our DFT code, 2 runs (48 atoms): 265 to 299 s each on 8 vCPUs (Intel Xeon).", "DD-RSH-CAM relaxation, with a search for lower states, in our DFT code, 11 runs (48 atoms): 183 to 565 s each on 8 vCPUs (AMD EPYC, Intel Xeon).", "DD-RSH-CAM band edges of the host in our DFT code, 2 runs (4 atoms): 6 to 7 s each on 16 vCPUs (AMD EPYC).", "DD-RSH-CAM relaxation of the host's own cell in our DFT code (4 atoms): 28 s on 8 vCPUs (Intel Xeon).", "HSE06 single point of a reference in our DFT code, 2 runs (1 atoms): 7 to 12 s each on 8 vCPUs (AMD EPYC).", "r²SCAN single point, with a search for lower states, in our DFT code, 5 runs (48 atoms): 35 to 123 s each on 8 vCPUs (AMD EPYC, Intel Xeon).", "r²SCAN single point of a reference in our DFT code, 2 runs (1 atoms): 2 to 3 s each on 8 vCPUs (AMD EPYC).", "G₀W₀ of the host in our DFT code (4 atoms): 6 s on 16 vCPUs (AMD EPYC).", "G₀W₀ of a doped supercell in our DFT code, 2 runs (48 atoms): 44 to 61 s each on 16 vCPUs (AMD EPYC)."]}